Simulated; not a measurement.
{"material": "amorphous SiO₂/largely crystalline HfO₂ with an oxide layer of 50% La and 50% Pr", "family": "dipole layers between amorphous silica and largely crystalline hafnia", "design": {"dopant": "Pr", "codopant": "La", "share": 50}, "added_cations_1e14_per_cm2": {"La": 3.63, "Pr": 3.63}, "method": "Learned potentials made this structure. NEP89 quenched the two films, and PET-MAD relaxed them, and then, with every mass set to 25 u, melted the middle of the stack at 5000 K, held it at 3200 K for 4.5 ps, cooled it to 1400 K in 9 ps and then to 100 K, and relaxed it. r²SCAN in our DFT code at 500 eV (PAW, Γ point, dipole correction) then relaxed it for up to 12 steps, towards 0.12 eV/Å. Atoms tagged 0 stayed where the potentials put them, and those tagged 2 moved as one body. The undoped stacks' and crystalline oxides' values were calculated beforehand in our DFT code, with the same PAW files. A threshold shift is the vacuum step of a blank, which is the same stack with a layer of HfO₂, less this stack's. The learned potential is poor for open 4f shells, so it melted La in place of Pr, and only the DFT relaxation tells the two apart. There Pr is trivalent, with its 4f electrons held in the core, so their levels are left out of the gap.", "check_against_measurements": "This method missed its check: for six elements, differences between mean shifts were 0.32 V off, where 0.25 was allowed and predicting no change gives 0.44. That supports a large change's direction, and not its size. The other quantities are unchecked. No measured shift was compared for Pr.", "limits": "There is no silicon channel, gate metal or fixed charge, and the layer was put at the interface by hand. The potentials have no explicit long-range electrostatics. PET-MAD's energies favour large dipoles more than r²SCAN's do, so it probably exaggerates differences between layers. The slab's free faces can set its gap. The melt's height is fixed by an assumed volume for each oxide, which the added thickness mostly repeats.", "note": "This is one small glass. Its step scatters from glass to glass by 0.6 to 1.2 V, depending on the layer, so only the mean of many is a prediction. A state's shares are as our DFT code divides it among the atoms, and another division would give other shares.", "caution": "Some of these results are doubtful; see the notes after them.", "zero_of_the_shifts": "The blank only adds HfO₂ to HfO₂, which should shift nothing, yet its vacuum step lies 0.26 ± 0.05 V from that of the stack with no layer, for an unknown cause. So the zero of these shifts is unsure by about that much, and those from the blank were mostly more negative than the measured ones.", "threshold_shift_of_all_cells_V": {"mean": -0.665, "standard_error": 0.074, "cells": 126, "mean_from_the_stack_with_no_layer": -0.4}, "r2SCAN": {"vacuum_step_hafnia_less_silica_eV": -0.25, "slab_gap_eV": 4.048, "highest_filled_state_shares": {"O": 0.95, "Si": 0.0, "Hf": 0.04, "Pr": 0.0, "La": 0.0}, "lowest_empty_state_shares": {"O": 0.53, "Si": 0.09, "Hf": 0.07, "Pr": 0.09, "La": 0.23}, "threshold_shift_V": -0.701, "largest_force_left_eV_per_angstrom": 0.129, "dopants": {"La": {"effective_coordination_number": 4.82, "oxygen_bond_angstrom": 2.405, "share_of_its_oxygens_on_Si": 0.27, "share_of_its_oxygens_on_Hf": 0.77}, "Pr": {"effective_coordination_number": 6.03, "oxygen_bond_angstrom": 2.454, "share_of_its_oxygens_on_Si": 0.3, "share_of_its_oxygens_on_Hf": 0.74}}, "Si_O_Si_bridges": 44, "oxygens_on_one_Si": 8, "O_O_bonds": 0}, "structure_from_the_learned_potentials": {"cell_angstrom": [10.5, 10.5, 29.0], "elements": "O O O O Si O O Si O O O Si O O Si O O Si O O O O O O O O O O Si O Si O Si O O Si O Si O O O O Si O Si O O Si O O Si Si Si O O Si O O O O O Si Si O Si Si O Si Si Si O O O O O O O O O O Hf Hf Hf Hf Hf O Hf O O Hf Hf O O O O O O O O Hf O O O Hf Hf O Hf O O Hf Hf O Hf O O Hf O O O O O O Hf O O Hf Hf Hf O O Hf Hf Hf O Hf O O O O O O O O O O Pr La O O O O O O La La O O O Pr Pr Pr La O O", "tags": "01000010101100001000110010110110011101110110101010101000111111100011011021212121222121112212122222112212122111122221211112211211211122221111122111111111111111111111", "positions_angstrom": [[1.927, 1.31, 7.426], [9.405, 7.87, 13.221], [3.949, 4.829, 5.655], [0.362, 1.265, 5.305], [1.901, 1.433, 5.793], [4.692, 8.739, 5.171], [6.433, 6.979, 11.403], [2.369, 4.428, 5.785], [1.538, 1.806, 12.177], [0.579, 6.617, 7.229], [0.58, 6.446, 11.78], [7.356, 5.962, 10.551], [9.398, 4.539, 7.006], [5.057, 4.369, 7.856], [8.849, 8.543, 5.85], [2.846, 0.21, 5.279], [0.314, 9.669, 11.947], [0.757, 1.27, 8.542], [10.086, 7.746, 5.129], [2.122, 8.178, 5.65], [9.314, 0.474, 10.323], [8.694, 5.474, 11.288], [7.41, 8.107, 5.218], [7.438, 3.297, 8.231], [5.144, 2.595, 9.677], [5.612, 6.641, 6.464], [4.8, 8.083, 9.575], [1.434, 7.87, 13.942], [5.364, 5.053, 6.425], [0.22, 3.891, 11.634], [3.542, 4.846, 12.19], [6.166, 9.104, 7.289], [8.04, 3.655, 6.754], [2.773, 3.908, 11.065], [0.068, 5.223, 9.359], [8.507, 8.169, 8.97], [9.86, 1.13, 7.738], [10.484, 9.823, 10.361], [4.377, 1.054, 11.757], [0.966, 2.495, 9.572], [2.357, 2.89, 5.231], [7.488, 9.288, 9.631], [9.516, 9.451, 13.009], [6.804, 4.389, 5.944], [1.456, 2.938, 11.067], [1.598, 4.3, 7.24], [8.086, 9.823, 12.254], [5.981, 8.136, 5.981], [6.783, 1.082, 10.89], [1.528, 5.65, 5.03], [5.18, 1.155, 10.388], [9.491, 1.085, 6.151], [6.033, 3.717, 8.96], [8.904, 10.156, 5.699], [3.611, 9.394, 7.477], [0.962, 7.053, 5.711], [4.952, 4.251, 12.77], [9.878, 8.417, 9.827], [7.841, 6.727, 9.206], [1.124, 10.411, 9.417], [6.436, 4.712, 10.162], [7.865, 10.407, 10.747], [4.88, 7.51, 11.128], [8.875, 8.168, 7.425], [4.966, 9.235, 8.368], [0.256, 5.11, 7.744], [3.857, 6.27, 11.397], [10.275, 5.307, 10.958], [3.306, 9.262, 5.877], [0.263, 6.939, 13.328], [5.026, 0.101, 9.21], [8.444, 2.309, 5.931], [2.576, 6.579, 23.908], [2.337, 0.216, 20.251], [2.572, 1.329, 23.911], [6.728, 4.905, 16.276], [6.074, 9.019, 23.966], [4.405, 0.807, 17.786], [4.321, 1.369, 21.956], [0.693, 3.8, 18.662], [9.575, 5.208, 22.436], [4.324, 2.622, 23.541], [0.825, 7.871, 23.538], [8.932, 9.908, 16.215], [7.823, 7.872, 23.538], [7.98, 3.752, 18.29], [0.852, 9.596, 19.019], [2.679, 8.716, 18.324], [7.823, 1.372, 21.956], [0.824, 2.621, 23.539], [8.351, 4.978, 15.036], [2.575, 9.019, 23.97], [6.005, 7.47, 18.657], [0.826, 4.093, 22.15], [0.82, 1.37, 21.954], [2.575, 3.77, 23.968], [9.573, 6.576, 23.908], [7.821, 6.621, 21.954], [6.448, 5.032, 20.208], [7.735, 3.251, 20.216], [6.072, 6.578, 23.908], [9.574, 3.767, 23.962], [8.826, 1.273, 16.55], [2.577, 10.458, 22.442], [10.282, 5.875, 18.802], [6.074, 1.329, 23.911], [6.074, 5.208, 22.437], [4.788, 7.413, 15.352], [9.423, 5.064, 20.38], [6.638, 5.524, 18.258], [1.074, 2.063, 19.972], [7.824, 9.344, 22.15], [6.074, 10.458, 22.441], [9.575, 9.016, 23.962], [6.075, 3.77, 23.965], [4.526, 1.192, 19.78], [4.322, 6.619, 21.951], [9.756, 10.285, 14.318], [1.563, 6.026, 17.554], [2.654, 5.458, 20.19], [3.724, 10.074, 15.344], [4.324, 4.092, 22.151], [4.324, 7.87, 23.538], [0.053, 7.734, 19.388], [9.476, 2.31, 19.837], [7.825, 2.622, 23.539], [6.108, 7.947, 14.005], [3.564, 1.526, 16.071], [4.324, 9.342, 22.152], [0.171, 9.201, 17.018], [9.599, 2.65, 17.715], [2.697, 4.454, 18.404], [9.576, 10.457, 22.439], [0.828, 9.344, 22.152], [2.575, 5.207, 22.438], [7.824, 4.094, 22.149], [6.036, 2.382, 19.822], [5.015, 2.379, 15.06], [2.961, 2.73, 19.543], [8.512, 6.426, 18.057], [9.834, 3.912, 16.142], [9.574, 1.325, 23.911], [0.823, 6.618, 21.954], [4.491, 5.374, 17.904], [4.79, 8.548, 12.388], [4.57, 4.877, 15.401], [6.252, 2.436, 13.171], [7.744, 9.483, 17.766], [5.753, 10.161, 20.25], [7.158, 6.348, 14.103], [2.02, 1.497, 14.77], [0.686, 1.099, 18.28], [9.779, 10.092, 20.268], [0.878, 3.405, 14.278], [5.555, 9.295, 17.114], [7.086, 9.246, 15.144], [8.078, 3.493, 13.866], [2.924, 3.472, 16.53], [2.648, 10.427, 13.163], [8.126, 8.426, 19.776], [2.072, 7.934, 16.227], [3.908, 7.324, 19.763], [2.637, 4.911, 13.561], [10.243, 5.7, 14.244]]}, "structure_after_r2SCAN": {"cell_angstrom": [10.5, 10.5, 29.0], "elements": "O O O O Si O O Si O O O Si O O Si O O Si O O O O O O O O O O Si O Si O Si O O Si O Si O O O O Si O Si O O Si O O Si Si Si O O Si O O O O O Si Si O Si Si O Si Si Si O O O O O O O O O O Hf Hf Hf Hf Hf O Hf O O Hf Hf O O O O O O O O Hf O O O Hf Hf O Hf O O Hf Hf O Hf O O Hf O O O O O O Hf O O Hf Hf Hf O O Hf Hf Hf O Hf O O O O O O O O O O Pr La O O O O O O La La O O O Pr Pr Pr La O O", "tags": "01000010101100001000110010110110011101110110101010101000111111100011011021212121222121112212122222112212122111122221211112211211211122221111122111111111111111111111", "positions_angstrom": [[1.927, 1.31, 7.426], [9.531, 7.923, 13.361], [3.949, 4.829, 5.655], [0.362, 1.265, 5.305], [1.901, 1.433, 5.793], [4.692, 8.739, 5.171], [6.431, 6.966, 11.42], [2.369, 4.428, 5.785], [1.513, 1.717, 12.028], [0.579, 6.617, 7.229], [0.539, 6.482, 11.703], [7.359, 5.949, 10.556], [9.398, 4.539, 7.006], [5.057, 4.369, 7.856], [8.849, 8.543, 5.85], [2.846, 0.21, 5.279], [0.346, 9.618, 11.869], [0.757, 1.27, 8.542], [10.086, 7.746, 5.129], [2.122, 8.178, 5.65], [9.321, 0.48, 10.297], [8.687, 5.416, 11.275], [7.41, 8.107, 5.218], [7.438, 3.297, 8.231], [5.18, 2.567, 9.666], [5.612, 6.641, 6.464], [4.806, 8.042, 9.522], [1.616, 7.902, 13.671], [5.364, 5.053, 6.425], [0.292, 3.896, 11.589], [3.631, 4.731, 12.069], [6.166, 9.104, 7.289], [8.04, 3.655, 6.754], [2.853, 3.806, 10.945], [0.049, 5.225, 9.34], [8.493, 8.167, 8.959], [9.86, 1.13, 7.738], [10.484, 9.819, 10.309], [4.347, 0.956, 11.71], [0.938, 2.531, 9.505], [2.357, 2.89, 5.231], [7.478, 9.319, 9.536], [9.539, 9.457, 12.909], [6.804, 4.389, 5.944], [1.494, 2.907, 10.995], [1.598, 4.3, 7.24], [8.108, 9.636, 12.103], [5.981, 8.136, 5.981], [6.803, 1.061, 10.914], [1.528, 5.65, 5.03], [5.196, 1.136, 10.402], [9.491, 1.085, 6.151], [6.031, 3.709, 8.959], [8.904, 10.156, 5.699], [3.611, 9.394, 7.477], [0.962, 7.053, 5.711], [5.068, 4.213, 12.66], [9.873, 8.418, 9.781], [7.832, 6.732, 9.218], [1.134, 10.403, 9.38], [6.425, 4.725, 10.138], [7.869, 10.389, 10.689], [4.861, 7.454, 11.067], [8.875, 8.168, 7.425], [4.966, 9.235, 8.368], [0.256, 5.11, 7.744], [3.894, 6.167, 11.27], [10.274, 5.29, 10.94], [3.306, 9.262, 5.877], [0.37, 6.956, 13.273], [5.058, 0.096, 9.196], [8.444, 2.309, 5.931], [2.6, 6.357, 23.518], [2.362, 0.006, 19.886], [2.596, 1.108, 23.521], [6.676, 4.542, 15.866], [6.098, 8.798, 23.577], [4.45, 0.612, 17.446], [4.345, 1.148, 21.567], [0.771, 3.589, 18.436], [9.599, 4.986, 22.047], [4.348, 2.401, 23.151], [0.85, 7.65, 23.149], [8.992, 9.717, 15.93], [7.847, 7.65, 23.149], [7.926, 3.449, 17.962], [0.864, 9.339, 18.588], [2.733, 8.516, 18.07], [7.848, 1.15, 21.566], [0.849, 2.4, 23.15], [8.488, 5.071, 15.1], [2.599, 8.798, 23.581], [6.233, 7.142, 18.358], [0.85, 3.872, 21.761], [0.844, 1.149, 21.565], [2.599, 3.549, 23.579], [9.597, 6.354, 23.519], [7.846, 6.4, 21.564], [6.442, 4.728, 19.841], [7.666, 2.95, 19.877], [6.097, 6.357, 23.519], [9.599, 3.546, 23.572], [8.729, 1.061, 16.36], [2.601, 10.236, 22.052], [10.317, 5.544, 18.157], [6.098, 1.108, 23.521], [6.098, 4.986, 22.048], [4.812, 7.179, 15.187], [9.416, 5.098, 19.866], [6.647, 5.191, 17.862], [1.11, 1.836, 19.635], [7.848, 9.123, 21.761], [6.098, 10.237, 22.051], [9.599, 8.794, 23.572], [6.099, 3.548, 23.576], [4.449, 0.901, 19.422], [4.346, 6.398, 21.562], [9.663, 10.486, 14.084], [1.734, 5.799, 17.2], [2.747, 5.247, 19.872], [3.702, 9.838, 15.09], [4.348, 3.871, 21.762], [4.348, 7.648, 23.149], [-0.006, 7.462, 18.737], [9.504, 2.134, 19.563], [7.849, 2.401, 23.15], [6.127, 7.816, 13.872], [3.595, 1.308, 15.755], [4.348, 9.121, 21.762], [0.317, 9.062, 16.567], [9.606, 2.391, 17.468], [2.755, 4.216, 18.134], [9.6, 10.236, 22.049], [0.852, 9.122, 21.762], [2.599, 4.986, 22.049], [7.848, 3.873, 21.76], [6.029, 2.023, 19.523], [5.041, 2.193, 14.773], [3.005, 2.489, 19.239], [8.59, 5.955, 17.13], [10.008, 3.831, 16.131], [9.599, 1.104, 23.522], [0.847, 6.397, 21.564], [4.575, 5.112, 17.614], [4.71, 8.487, 12.306], [4.473, 4.642, 15.169], [6.618, 2.529, 13.211], [7.965, 9.162, 17.536], [5.657, 9.794, 19.718], [7.368, 6.372, 14.041], [1.981, 1.317, 14.572], [0.663, 0.887, 17.943], [9.828, 9.801, 19.903], [0.792, 3.229, 14.143], [5.746, 9.156, 17.055], [7.086, 9.153, 14.966], [8.496, 3.501, 13.845], [2.949, 3.218, 16.288], [2.67, 10.26, 12.956], [8.308, 7.994, 19.525], [2.312, 7.79, 15.897], [4.046, 7.086, 19.388], [2.693, 4.781, 13.407], [10.455, 5.744, 14.26]]}, "notes_on_the_results": {"known_limit": "Where our DFT code holds a lanthanide's 4f shell in the core, it uses pslibrary's PAW files with an added f projector. That projector was set by agreement with VASP, so a repeat in VASP isn't wholly independent. "}, "run_times": ["melt and quench of 2 cells with the learned potential PET-MAD, 64 runs (164 atoms): 2,612 to 6,873 s each on 4 vCPUs (AMD EPYC, Intel Xeon).", "r²SCAN relaxation in our DFT code, 126 runs (164 atoms): 172 to 1,145 s each on 16 vCPUs (AMD EPYC, Intel Xeon).", "HSE06 single point in our DFT code, 4 runs (164 atoms): 485 to 807 s each on 16 vCPUs (AMD EPYC, Intel Xeon)."]}